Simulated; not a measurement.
{"material": "amorphous Fe₅₇B₂₅Nb₁₈", "nominal_atomic_percent": {"B": 25.0, "Fe": 57.0, "Nb": 18.0}, "how_its_cells_were_made": "The learned potential PET-OMat-S 1.0 cooled 4 melts of about 100 atoms (starting temperature 2700 to 3700 K) at 75 to 100 K/ps, with its pressure corrected to DFT's, to 45% of their starting temperature, and then to 300 K in a few ps. VASP, in r²SCAN at one k-point, with collinear spin from a ferromagnetic start, then relaxed each glass's atoms and volume at 0 K. So fast a quench leaves more disorder than a real glass has, and the composition may really crystallise or unmix.", "cell": "Number 1 of 4. One cell's values scatter about the glass's.", "atoms_in_the_cell": {"B": 24, "Fe": 56, "Nb": 18}, "structure": {"method": "A learned potential's quench, relaxed in r²SCAN by VASP.", "cubic_cell_side_angstrom": 10.365, "positions_angstrom": {"B": [[1.0, 0.68, 8.38], [9.29, 1.21, 5.77], [9.11, 2.22, 2.58], [4.74, 7.35, 5.85], [5.06, 1.26, 0.68], [3.66, 8.97, 1.51], [5.89, 6.16, 2.54], [4.68, 6.98, 9.84], [2.81, 5.26, 7.43], [1.16, 2.91, 5.57], [1.65, 3.71, 10.24], [5.52, 2.75, 4.38], [9.98, 9.42, 1.12], [8.59, 8.53, 6.18], [5.6, 8.13, 7.12], [2.24, 10.04, 5.78], [6.38, 3.41, 7.77], [7.54, 6.46, 8.84], [7.9, 9.42, 8.88], [7.95, 0.83, 8.83], [2.17, 1.84, 2.94], [8.52, 7.55, 4.68], [5.46, 3.74, 9.2], [1.78, 6.64, 6.71]], "Fe": [[0.27, 7.75, 0.02], [3.14, 0.69, 7.75], [6.77, 4.07, 3.06], [2.82, 10.2, 3.67], [9.1, 1.44, 0.54], [4.52, 4.55, 3.53], [6.85, 1.89, 1.88], [0.65, 0.41, 2.2], [3.94, 6.01, 1.6], [10.04, 6.99, 6.31], [7.49, 6.81, 6.7], [3.01, 0.71, 1.35], [8.99, 5.8, 10.24], [7.55, 2.87, 9.62], [1.14, 1.64, 10.15], [6.48, 8.46, 5.34], [6.89, 0.11, 0.04], [2.41, 5.97, 3.43], [2.89, 3.63, 1.64], [9.05, 7.74, 8.35], [6.96, 8.23, 3.07], [5.42, 10.05, 1.97], [4.34, 2.11, 2.76], [8.6, 5.24, 5.13], [5.66, 1.61, 8.83], [3.57, 5.68, 5.57], [9.82, 4.05, 3.49], [1.04, 4.97, 5.8], [1.92, 3.76, 3.81], [7.83, 2.28, 4.4], [7.91, 10.26, 5.23], [9.19, 10.13, 7.31], [9.67, 1.93, 8.32], [0.87, 1.03, 6.4], [9.61, 3.21, 6.01], [0.6, 2.82, 1.73], [5.28, 3.31, 0.85], [4.22, 9.51, 6.08], [8.52, 3.82, 1.33], [6.31, 6.19, 4.62], [5.53, 1.77, 6.32], [6.44, 10.03, 7.43], [9.81, 9.99, 9.56], [0.21, 1.75, 4.1], [6.28, 8.03, 8.98], [3.52, 2.19, 9.77], [4.18, 3.36, 7.48], [6.49, 3.98, 5.74], [7.7, 1.94, 7.07], [2.7, 7.5, 0.07], [2.33, 7.92, 5.19], [10.01, 3.69, 9.86], [1.9, 9.73, 10.0], [5.55, 7.84, 1.13], [0.19, 6.52, 4.04], [9.53, 8.24, 2.71]], "Nb": [[1.62, 3.15, 7.86], [3.46, 7.54, 7.91], [3.48, 4.95, 9.66], [8.3, 6.1, 2.62], [0.82, 5.45, 1.35], [1.13, 8.83, 7.6], [4.47, 9.67, 9.75], [0.03, 9.38, 4.82], [8.57, 4.66, 7.81], [6.4, 5.51, 0.24], [5.66, 0.37, 4.23], [4.39, 7.83, 3.56], [8.08, 8.12, 0.46], [0.92, 5.87, 8.7], [1.62, 8.26, 2.33], [8.34, 0.04, 2.72], [5.49, 5.69, 7.74], [3.16, 1.94, 5.27]]}}, "density": {"method": "The volume that VASP's r²SCAN gave after the learned potential's quench.", "known_error": "Against 31 measured amorphous metals it was 3% high on average, and its root-mean-square error in a change was 9%.", "g_per_cm3": 7.54}}